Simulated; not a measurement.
{"fragment": "Ni(tmeda)Cl2", "formula": "NiC6H16N2Cl2", "covered_by": "CH3CH(CH2)CH3*, 5 in the cell, or 3.0 a nm²", "abbreviations": {"CH3CH(CH2)CH3": "isobutyl, C4H9", "tmeda": "tetramethylethylenediamine, C6H16N2"}, "face": "NiAl(110)", "about": "Part of a network of reactions for the thermal atomic layer deposition of NiAl on itself. The slab was cut from the crystal at rev-vdW-DF2's lattice (a = 2.881 Å), and is 6.2 Å thick, with its lowest 50% of atoms held and Al and Ni outermost. In rev-vdW-DF2 it had the lowest surface energy of 8 endings of 5 low-index faces that aren't polar, each in its smallest cell, at chemical potentials midway between those of the film's equilibria with its two neighbouring solids. In rev-vdW-DF2's tests of this slab with Cl, CO and an adatom, a finer k-mesh than the energies' moved an energy of adsorption by up to 0.02 eV (1.2%), a wider cell (where the site was the same) by 0.01 eV (1.1%), and more held layers by 0.04 eV (2.9%), where the percentages are of those energies' mean size.", "method": "Plane-wave PAW DFT in our DFT code. rev-vdW-DF2 made the structures and vibrations, from starts that learned potentials proposed, and r²SCAN+rVV10, optB88-vdW and RPBE are single points on those structures. optB88-vdW is close kin to rev-vdW-DF2, so their agreement shows little. RPBE has no dispersion, so it binds large fragments too weakly, to the slab and to each other. A star marks what is adsorbed. Energies are electronic, with no zero-point energy unless they say so. PET-MAD ran with D3 dispersion. The slab is Al56Ni56, with its lowest 56 atoms held, in a cell of 1.64 nm² by 27.5 Å, with a dipole correction. Its k-mesh is 2×2 shifted for structures and 3×3 for energies, which are extrapolated from a Gaussian smearing of 0.2 eV. Each energy had a search for lower electronic states. rev-vdW-DF2's also tested for a magnet, and the other methods have spin only where it found one. In a bond or a structure the slab's atoms are marked (s) and the layer's (l), and z is from the slab's highest atom under the layer alone. Atoms count as bonded within 1.22 times the sum of their covalent radii plus 0.1 Å, and hollows of different stacking aren't told apart. Wavenumbers are with the slab held still, so by the reduced mass the stretch of a bond to one of its atoms is too low, by up to about half where that atom is much the lighter. The layer is held still too, so the stretch of a heavy atom's bond to one of its light atoms can be several times too low. The layer's copies are spectators, and whatever the equation names is added to them. Every structure has that same count, which stay whole on the slab but are arranged anew, and its energy is taken against the layer alone, as its own search arranged it, which needn't be the lowest way. What is added can squeeze the spectators into the rest of a small cell, which can cost more than on a wide face at this coverage. Only a metal atom that is added, bare or in a complex, may bond to spectators, and not if one of its ligands is their like. Any other bond to one counts as another species, and so as another step. Whether such a layer would form, or last at a process's temperature, isn't tested here.", "the_layer_alone_in_rev-vdW-DF2": {"copies_by_their_bonds": {"C to 1 Al": 3, "C to 1 Al and 1 Ni": 2}}, "known_errors": ["Against 9 binding energies of H, O and small molecules on Ru, Rh and Ir, derived from measurements, the mean absolute error was 0.33 eV (29% of the mean size) in rev-vdW-DF2, 0.49 (43%) in r²SCAN+rVV10, 0.33 (29%) in optB88-vdW and 0.29 (25%) in RPBE. In rev-vdW-DF2, all of them were too strong. RPBE's error is mostly that of NH₃ and two alkanes, which it binds too weakly or not at all. In rev-vdW-DF2, 7 differences between them of over 0.2 eV (0.61 on average) were 25% off, and 100% had the right sign. So rev-vdW-DF2 missed our pass mark (0.2 eV and 25%, with differences under 50% off and 85% right in sign). Trends between faces are barely tested. No measured case had a halogen, a precursor or a large ligand, or was on Mo or a compound.", "In all 26 whole reactions that were checked against tabulated enthalpies (of metal halides, carbonyls and RuO₄), all four methods put the way from the gaseous precursor to the film too far uphill, by a mean 1.6 to 1.9 eV a molecule (47% to 57% of the mean size). Their spread doesn't show this error, and how it's shared among the steps is unknown.", "That check is of clean faces. Among spectators only two values were checked, water's binding among O on Ru and CO's barrier to burning among O on Rh (with 0.44 of a layer, against the measured 0.5), and the mean absolute error was 0.18 eV (20% of the mean size) in rev-vdW-DF2, 0.33 (37%) in r²SCAN+rVV10, 0.18 (21%) in optB88-vdW and 0.27 (30%) in RPBE. These are too few for a pass.", "A lower arrangement may exist. A fragment that is no step's reactant has seldom had such a start.", "Of 161 random states and tops on covered faces, a search twice as long from another seed found one lower by over 0.1 eV for 29 (18%), by 1.12 eV at most, and only a higher one for 25. It found one for 1 of the 2 that had none.", "In 14 random cases with no spin in the narrower cells, VASP's r²SCAN+rVV10 gave the saddles' heights over their two ends within 0.008 eV of this program's on average (1.0% of their mean size), and 0.04 eV at worst."], "search": "The learned potential PET-MAD relaxed 56 starts, and then 32 changes to the lowest. The starts brought the free molecule down onto the layer or into a hole in it, or took its poses from the clean face, so a lower form may lie behind a barrier. Another learned potential relaxed the lowest again. DFT relaxed 6 of the proposed structures. The given state is from one that was taken from the path of a step.", "reaction": "Ni(tmeda)Cl2(g) → Ni(tmeda)Cl2*", "its_energy_eV": {"covered": {"rev-vdW-DF2": -1.24, "r²SCAN+rVV10": -0.87, "optB88-vdW": -1.6, "RPBE": 0.8, "range": "2.40 eV, 213% of their mean size (0.73 eV without RPBE)", "signs": "differ, but only by RPBE's"}, "clean": {"rev-vdW-DF2": -1.61, "r²SCAN+rVV10": -1.44, "optB88-vdW": -1.77, "RPBE": -0.08}}, "rise_from_the_clean_face_eV": {"rev-vdW-DF2": 0.37, "r²SCAN+rVV10": 0.57, "optB88-vdW": 0.16, "RPBE": 0.88, "range": "0.72 eV, 145% of their mean size (0.41 eV without RPBE)", "signs": "agree"}, "in_rev-vdW-DF2": {"bonded": "Cl to 1 Al and 1 Ni; Cl to 1 Al", "bonded_on_the_clean_face": "Cl to 1 Al and 1 Ni; Cl to 1 Al", "bonds_to_the_slab_Å": {"Cl26–Ni(s)": [2.54], "Cl26–Al(s)": [2.55], "Cl27–Al(s)": [2.37]}, "own_bonds_Å": {"Ni1–N6": 2.05, "C2–N6": 1.48, "N6–C7": 1.47, "N6–C11": 1.48, "C11–C14": 1.51, "Ni1–N17": 2.13, "C14–N17": 1.48, "N17–C18": 1.48, "N17–C22": 1.48, "Ni1–Cl26": 2.37, "Ni1–Cl27": 2.24}, "bader_charge_e": -0.6, "bader_charges_e": {"Ni1": 0.61, "C2": 0.29, "N6": -0.94, "C7": 0.31, "C11": 0.31, "C14": 0.32, "N17": -0.93, "C18": 0.3, "C22": 0.31, "Cl26": -0.68, "Cl27": -0.73}, "work_function_eV": {"the_layer_alone": 4.23, "with_it": 3.05}, "moment_of_the_cell_μB": 0.9, "to_the_nearest_spectators_Å": ["H25–H(l) 2.21", "H19–H(l) 2.27", "H5–H(l) 2.32"], "structure_Å": "Ni1 0.00 0.00 3.62; C2 0.22 2.49 4.96; H3 1.27 2.17 5.02; H4 0.00 3.20 5.78; H5 0.07 2.99 3.99; N6 -0.69 1.32 5.03; C7 -2.08 1.80 4.88; H8 -2.18 2.34 3.93; H9 -2.76 0.94 4.87; H10 -2.35 2.47 5.71; C11 -0.58 0.64 6.34; H12 -0.67 1.37 7.16; H13 -1.42 -0.06 6.41; C14 0.74 -0.10 6.44; H15 0.80 -0.67 7.38; H16 1.58 0.62 6.44; N17 0.92 -0.99 5.27; C18 0.17 -2.25 5.46; H19 0.28 -2.87 4.56; H20 0.56 -2.81 6.34; H21 -0.90 -2.05 5.61; C22 2.35 -1.30 5.12; H23 2.50 -1.98 4.28; H24 2.75 -1.77 6.04; H25 2.90 -0.37 4.91; Cl26 -1.41 0.79 1.88; Cl27 1.07 -1.34 2.19; Al(s) -1.51 2.18 -0.25; Ni(s) -1.52 -0.34 -0.40; Al(s) 0.88 -1.17 -0.17; H(l) 4.71 -0.45 3.66; H(l) 1.50 -4.47 3.51; H(l) 2.22 3.35 3.20"}, "notes": ["Each method takes the free molecule at its own lowest spin, with 0 unpaired electrons in rev-vdW-DF2, but 2 in r²SCAN+rVV10 and 2 in RPBE. On the surface they all began from rev-vdW-DF2's spin, so one that favours another may bind it too weakly, by up to several tenths of an eV."], "run_times": ["a search for a fragment's layers with the learned potential PET-MAD (255 atoms): 14,221 s on 16 vCPUs (Intel Xeon).", "anneals by molecular dynamics, and relaxations with a learned potential, and not DFT (177 atoms): 69 s on one shared H100.", "relaxations with a learned potential, and not DFT, 2 runs (177 to 204 atoms): 2 s each on one shared H100.", "rev-vdW-DF2 relaxation of a slab in our DFT code, 10 runs (177 to 204 atoms): 390 to 1,790 s each on 16 vCPUs (AMD EPYC, Intel Xeon).", "rev-vdW-DF2 single point on a slab in our DFT code, with a search for lower electronic states, 3 runs (177 atoms): 68 to 1,154 s each on 16 vCPUs (AMD EPYC, Intel Xeon).", "a search for a fragment's poses with the learned potential PET-MAD (139 atoms): 612 s on 16 vCPUs (AMD EPYC).", "a search for a fragment's poses among spectators with the learned potential PET-MAD (204 atoms): 826 s on 16 vCPUs (AMD EPYC).", "r²SCAN+rVV10 single point on a slab in our DFT code, with a search for lower electronic states (177 atoms): 316 s on 16 vCPUs (AMD EPYC).", "optB88-vdW single point on a slab in our DFT code, with a search for lower electronic states (177 atoms): 131 s on 16 vCPUs (AMD EPYC).", "RPBE single point on a slab in our DFT code, with a search for lower electronic states (177 atoms): 79 s on 16 vCPUs (AMD EPYC).", "rev-vdW-DF2 single point on a slab in our DFT code, with a search for lower electronic states (204 atoms): 389 s on 32 vCPUs (Intel Xeon).", "rev-vdW-DF2 force constants of an adsorbate by finite differences in our DFT code, 5 runs (204 atoms): 1,952 to 6,017 s each on 16 vCPUs (AMD EPYC, Intel Xeon).", "r²SCAN+rVV10 single point on a slab in our DFT code, with a search for lower electronic states (204 atoms): 340 s on 32 vCPUs (AMD EPYC).", "optB88-vdW single point on a slab in our DFT code, with a search for lower electronic states (204 atoms): 210 s on 32 vCPUs (AMD EPYC).", "RPBE single point on a slab in our DFT code, with a search for lower electronic states (204 atoms): 250 s on 32 vCPUs (Intel Xeon)."]}